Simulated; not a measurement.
{"formula": "K2TlAgCl6", "space_group": "P2_1/c", "property": "Bader charges", "method": {"name": "r²SCAN+rVV10, with Bader's analysis of the density", "program": "our DFT code", "known_error": "In our tests on over 100 crystals, our DFT code's and VASP's mean charges of an element differed by 0.01 e in the median, and by about 0.3 e at most, in perchlorates, where our DFT code's match a calculation with all the electrons."}, "notes": ["A Bader charge is not an oxidation state: in a salt it's usually smaller, and in an alloy it also counts how the atoms share the space.", "Our own script averages the atoms' charges, and gives any maximum of the density on a bond between two like atoms of a non-metal or metalloid to those atoms.", "The values leave out spin–orbit coupling.", "The remaining notes are on the crystal's structure and ground state.", "r²SCAN+rVV10 puts Cu's and Ag's filled d levels too high, so such a compound's gap is typically 1 to 2 eV too narrow, and can close."], "caution": "The crystal's structure or ground state is in some doubt; see the notes after the results.", "values": {"mean_charges_e": {"K": 0.87, "Tl": 1.34, "Ag": 0.68, "Cl": -0.63}, "mean_basin_volumes_Å3": {"K": 21.0, "Tl": 18.0, "Ag": 18.3, "Cl": 31.1}}, "structure": {"cell": {"a": 6.992, "b": 7.454, "c": 12.274, "beta": 124.09}, "sites": [["K", "4e", 0.2789, 0.081, 0.7502], ["Tl", "2a", 0, 0, 0], ["Ag", "2d", 0.5, 0, 0.5], ["Cl", "4e", 0.1539, 0.0159, 0.2482], ["Cl", "4e", 0.2326, 0.6998, 0.0449], ["Cl", "4e", 0.3531, 0.1911, 0.0467]], "relaxed_in": "r²SCAN+rVV10", "starting_structure": "a calculated one from the Open Quantum Materials Database"}, "ground_state": {"method": "r²SCAN+rVV10", "program": "our DFT code", "energy_above_hull_meV_per_atom": 0, "magnetic_order": "none"}, "notes_on_the_results": {"notes": ["The remaining notes are on the crystal's structure and ground state.", "Learned potentials relaxed some other structures of this formula and put them higher, and DFT didn't calculate them, so one may still be lower."]}, "run_times": {"this_property": ["Our DFT code, r²SCAN+rVV10 single point with Bader charges (20 atoms, 72 k-points): 22 s on 16 vCPUs (Intel Xeon)."]}}